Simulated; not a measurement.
{"formula": "PdTeO3", "space_group": "P2_1/m", "property": "one free layer's structure and bands, and the energy to peel it off the crystal", "method": {"name": "r²SCAN+rVV10, with HSE06 for the gap that is marked so", "program": "dft", "known_error": "In our tests its exfoliation energies lay within the wide scatter of measurements for three crystals and 35% under the one measurement for a fourth, the gaps of 11 monolayers were on average a fifth narrower than tunnelling spectra give on a substrate (which itself narrows them), and the ionisation energies of three dichalcogenides were within 0.15 eV of the usual values on a substrate, so that with the narrow gaps their affinities came out 0.4 to 0.6 eV too large, while wide-gap BN's ionisation energy was 1.5 eV too small. Those tests were all without HSE06."}, "notes": ["X lies along the layer's a, and Y along its b.", "The layer's other figures leave out spin–orbit coupling.", "The shortest contact between the crystal's layers is O–O.", "The layer was relaxed with about 14 Å of vacuum between its images, keeping its symmetry, and wasn't tested for distortions or unstable vibrations. Its cell is converged to about 0.3% by its stress, with any steps made between relaxations in fixed cells.", "The space group and the ground state are the bulk crystal's, as are the sizes of the errors in the later notes, though their warnings about the method hold for the layer too."], "caution": "Some of these results are doubtful; see the notes after them.", "values": {"exfoliation_energy_meV_per_Å2": 47.5, "exfoliation_energy_meV_per_atom": 115, "layer_band_gap_eV": 1.32, "layer_gap_is_direct": false, "layer_least_direct_gap_eV": 1.65, "layer_valence_top_at": "X", "layer_conduction_bottom_at": "a point 0.9 of the way from Γ to Y", "layer_band_gap_hse06_eV": 2.73, "layer_band_gap_with_spin_orbit_eV": 1.29, "layer_ionisation_energy_eV": 4.78, "layer_electron_affinity_eV": 3.46, "layer_magnetic_order": "none", "layer_thickness_between_outermost_nuclei_Å": 4.33, "layer_strain_when_freed_percent": {"least": -1.1, "greatest": 2.1}, "layer_spacing_in_the_crystal_Å": 6.24, "shortest_contact_between_layers_Å": 2.7}, "structure": {"free_layer": {"layer_group_in_its_standard_setting": "p2_1/m11", "cell": {"a": 3.841, "b": 6.376, "gamma": 90.0}, "columns": ["element", "x", "y", "height_Å"], "atoms": [["Pd", 0.0, 0.0, 0.0], ["Pd", 0.0, 0.5, 0.0], ["Te", 0.5034, 0.25, -2.165], ["Te", 0.4966, 0.75, 2.165], ["O", 0.1981, 0.0271, -1.863], ["O", 0.1981, 0.4729, -1.863], ["O", 0.6921, 0.25, -0.365], ["O", 0.3079, 0.75, 0.365], ["O", 0.8019, 0.5271, 1.863], ["O", 0.8019, 0.9729, 1.863]], "relaxed_in": "r²SCAN+rVV10"}, "bulk_crystal": {"cell": {"a": 3.885, "b": 6.245, "c": 6.396, "beta": 102.86}, "sites": [["Pd", "2a", 0, 0, 0], ["Te", "2e", 0.3561, 0.25, 0.6421], ["O", "2e", 0.2891, 0.25, 0.937], ["O", "4f", 0.3132, 0.5241, 0.2965]], "relaxed_in": "r²SCAN+rVV10", "starting_structure": "a calculated one from the Alexandria database"}}, "ground_state": {"method": "r²SCAN+rVV10", "program": "dft", "energy_above_hull_meV_per_atom": 70, "magnetic_order": "none"}, "notes_on_the_results": {"notes": ["Where the edges lie is less sure than the gap, since other valleys may come close.", "In HSE06, by the DFT code, at the same positions and without spin–orbit coupling, the layer's gap is 2.73 eV, indirect by 0.38 eV. The crystal's gap in HSE06 is 2.05 eV.", "In the DFT code's r²SCAN+rVV10, the layer's gap is 1.29 eV with spin–orbit coupling and 1.32 eV without.", "The remaining notes are on the crystal's structure and ground state.", "Learned potentials relaxed some other structures of this formula and put them higher, and DFT didn't calculate them, so one may still be lower.", "In our tests on compounds of Rh, Ir, Pd, Pt or Au with oxygen or a halogen, so narrow a gap in r²SCAN+rVV10 was typically 45 to 65% narrower than HSE06's, which may itself be too wide."]}, "run_times": {"this_property": ["r²SCAN+rVV10 single point, 9 runs (10 atoms): from 11 s (18 k-points, cell with vacuum) to 17 s (240 k-points) on 4 vCPUs (AMD EPYC), summing to 2.2 min.", "r²SCAN+rVV10 single point (10 atoms, 240 k-points): 9 s on 16 vCPUs (AMD EPYC).", "r²SCAN+rVV10 relaxation in a fixed cell, 5 runs (10 atoms, 40 k-points, cell with vacuum): from 6 s (4 steps) to 10 s (5 steps) on 16 vCPUs (AMD EPYC), summing to 45 s.", "r²SCAN+rVV10 single point with band energies, 4 runs (10 atoms, cell with vacuum): from 11 s (24 k-points, bands at 45 k-points) to 14 s (20 k-points, bands at 69 k-points) on 16 vCPUs (AMD EPYC), summing to 51 s.", "r²SCAN+rVV10 single point with band energies, 2 runs (10 atoms, bands at 19 k-points, cell with vacuum): 15 s (20 k-points) and 18 s (24 k-points) on 4 vCPUs (AMD EPYC).", "HSE06 single point with band energies, 2 runs (10 atoms): 27 s (30 k-points, bands at 2 k-points) and 29 s (112 k-points, bands at 1 k-point) on 16 vCPUs (AMD EPYC).", "r²SCAN+rVV10+SOC single point with band energies (10 atoms, 18 k-points, bands at 15 k-points, cell with vacuum): 22 s on 16 vCPUs (AMD EPYC).", "Together these used 60 vCPU-minutes."]}}